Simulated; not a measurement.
{"formula": "Cu2HfS3", "space_group": "C2/m", "property": "relaxed structure and formation energy", "method": {"name": "r²SCAN", "program": "dft", "known_error": "On compounds other than oxides and halides in our tests, it missed measured formation enthalpies by 0.06 eV per atom and volumes by 1.6% on average. Its competing phases and elements may have used any of our builds. Put on one zero, their energies agreed within 0.13 meV per atom in nine of ten, but about one magnetic run in fifty ended in another state."}, "notes": ["A learned potential took the relaxation's first steps, and DFT finished it. No distortion of lower symmetry was looked for, except any that an order of spins or orbitals brings, so the crystal may be unstable against one.", "The values with spin–orbit coupling rest on a further run, with no atom moved. All the others leave it out.", "The hull is built from a list of measured and predicted phases of these elements, in the same method. Most of those were relaxed by a learned potential and then loosely by DFT, which in a few left the potential's cell as it was.", "In our tests the cohesive energies of 22 transition metals missed by 0.4 eV per atom on average, and a compound carries its elements' errors in proportion.", "A label such as Cu1 counts that element's sites, in the structure's order.", "The formation energy is relative to fcc Cu, hcp Hf and orthorhombic S₈.", "r²SCAN puts Cu's and Ag's filled d levels too high, so such a compound's gap is typically 0.6 to 1.1 eV too narrow, and can close."], "structure": {"cell": {"a": 18.286, "b": 3.725, "c": 6.588, "beta": 95.79}, "sites": [["Cu", "4i", 0.0416, 0, 0.1735], ["Cu", "4i", 0.2973, 0, 0.5313], ["Hf", "4i", 0.3499, 0, 0.9549], ["S", "4i", 0.0866, 0, 0.8467], ["S", "4i", 0.2434, 0, 0.2142], ["S", "4i", 0.4165, 0, 0.6525]], "relaxed_in": "r²SCAN", "before_relaxation": {"source": "a calculated one from the Alexandria database", "space_group": "C2/m", "cell": {"a": 18.348, "b": 3.736, "c": 6.703, "beta": 96.29}, "sites": [["Cu", "4i", 0.042, 0, 0.1707], ["Cu", "4i", 0.2989, 0, 0.5237], ["Hf", "4i", 0.3493, 0, 0.9494], ["S", "4i", 0.0873, 0, 0.8508], ["S", "4i", 0.2443, 0, 0.2107], ["S", "4i", 0.4168, 0, 0.6535]]}}, "values": {"formation_energy_eV_per_atom": -1.017, "energy_above_hull_meV_per_atom": 8, "cohesive_energy_eV_per_atom": 4.85, "band_gap_eV": 0.8, "gap_is_direct": false, "least_direct_gap_eV": 0.82, "density_g_per_cm3": 5.98, "volume_Å3_per_atom": 18.6, "magnetic_order": "none", "formation_energy_with_spin_orbit_eV_per_atom": -1.015, "band_gap_with_spin_orbit_eV": 0.8, "least_direct_gap_with_spin_orbit_eV": 0.82, "dimensions_of_bonding": 3, "is_polar": false, "nearest_neighbours_Å": {"Cu–S": 2.22, "Hf–S": 2.44}, "neighbours": {"Cu1": "4 S (2 at 2.28, 1 at 2.33 and 1 at 2.38 Å), 1 Cu at 2.61 Å and 2 Hf at 2.91 Å [CuS₄ tetrahedron]", "Cu2": "4 S (1 at 2.22, 1 at 2.24 and 2 at 2.66 Å, the nearest two 131° apart), 2 Cu at 2.55 Å and 1 Hf at 2.86 Å [CuS₄, with angles of 89, 96, 118 and 131°]", "Hf": "6 S at 2.44 to 2.72 Å, 3 Cu (1 at 2.86 and 2 at 2.91 Å) and 2 Hf at 3.72 Å [HfS₆ octahedron, uneven bonds, angles 78 to 101°]", "S1": "2 Cu at 2.33 and 2.38 Å and 2 Hf at 2.49 Å", "S2": "3 Cu (1 at 2.22 and 2 at 2.66 Å) and 3 Hf (2 at 2.69 and 1 at 2.72 Å)", "S3": "3 Cu (1 at 2.24 and 2 at 2.28 Å) and 1 Hf at 2.44 Å"}, "lowest_mixture_of_other_formulas": [{"formula": "Cu4Hf7S16", "space_group": "R3m", "share_of_atoms": 0.643, "formation_energy_eV_per_atom": -1.464, "structure_is_by_analogy": true}, {"formula": "Cu3S2", "space_group": "P-42_1m", "share_of_atoms": 0.298, "formation_energy_eV_per_atom": -0.267, "structure_is_by_analogy": true}, {"formula": "Cu", "share_of_atoms": 0.059}], "energy_above_that_mixture_meV_per_atom": 3}, "notes_on_the_results": {"notes": ["Through its 4 S, Cu1 shares edges with 1 Cu and 2 Hf, and corners with 4 Cu (Cu–S–Cu 110 to 116°) and 2 Hf. Through its 4 S, Cu2 shares a face with 1 Hf, edges with 2 Cu, and corners with 4 Cu (Cu–S–Cu 89 to 116°) and 7 Hf. Through its 6 S, Hf shares a face with 1 Cu, edges with 2 Cu and 4 Hf, and corners with 9 Cu.", "The crystal lies 8 meV per atom above another structure of this formula, one built by analogy with a form of Tl₂ZrS₃, in space group P2_1/m. That structure has a formation energy of −1.026 eV per atom and 19.0 Å³ per atom, and is listed with 12 atoms in its primitive cell. On its own mesh of k-points, that structure's gap is 0.7 eV in r²SCAN (a full calculation, which looks between those k-points, may find it up to 1 eV narrower, or closed).", "The relaxed crystal is itself among the listed phases, one built by analogy with a form of Cu₂HfTe₃.", "No moments survive from a start with parallel spins.", "The band gap is indirect, from the zone-boundary point k = (1, 0, 0) to the zone-boundary point k = (0, 0, 0.5). The least direct gap lies at the zone-boundary point k = (0, 0, 0.5). Here k is in the reciprocal axes of the conventional cell."]}, "run_times": {"relaxation_and_ground_state": ["The learned potential PET-MAD, first guess at the structure, which DFT may not use (12 atoms): 16 s on 4 vCPUs (Intel Xeon).", "r²SCAN single point, 4 runs (12 atoms): from 9 s (60 k-points) to 29 s (200 k-points) on 4 vCPUs (AMD EPYC), summing to 72 s.", "r²SCAN relaxation (12 atoms, 96 k-points, 6 steps): 13 s on 16 vCPUs (AMD EPYC).", "r²SCAN single point with band energies (12 atoms, 135 k-points, bands at 181 k-points): 13 s on 16 vCPUs (AMD EPYC).", "r²SCAN single point with band energies (12 atoms, 135 k-points, bands at 21 k-points): 28 s on 4 vCPUs (AMD EPYC).", "r²SCAN+SOC single point with band energies (12 atoms, 60 k-points, bands at 10 k-points): 13 s on 16 vCPUs (AMD EPYC).", "Together these used 18 vCPU-minutes."]}}